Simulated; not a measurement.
{"material": "amorphous SiO₂/largely crystalline HfO₂ with an oxide layer of Pb", "family": "dipole layers between amorphous silica and largely crystalline hafnia", "design": {"dopant": "Pb", "codopant": null, "share": 50}, "added_cations_1e14_per_cm2": {"Pb": 7.26}, "method": "Learned potentials made this structure. NEP89 quenched the two films, and PET-MAD relaxed them, and then, with every mass set to 25 u, melted the middle of the stack at 5000 K, held it at 3200 K for 4.5 ps, cooled it to 1400 K in 9 ps and then to 100 K, and relaxed it. r²SCAN at 500 eV (PAW, Γ point, dipole correction) then relaxed it for up to 12 steps, towards 0.12 eV/Å. Atoms tagged 0 stayed where the potentials put them, and those tagged 2 moved as one body. The undoped stacks' and crystalline oxides' values were calculated beforehand in the DFT code, with the same PAW files. A threshold shift is the vacuum step of a blank, which is the same stack with a layer of HfO₂, less this stack's.", "check_against_measurements": "This method missed its check: for six elements, differences between mean shifts were 0.32 V off, where 0.25 was allowed and predicting no change gives 0.44. That supports a large change's direction, and not its size. The other quantities are unchecked. No measured shift was compared for Pb.", "limits": "There is no silicon channel, gate metal or fixed charge, and the layer was put at the interface by hand. The potentials have no explicit long-range electrostatics. PET-MAD's energies favour large dipoles more than r²SCAN's do, so it probably exaggerates differences between layers. The slab's free faces can set its gap. The melt's height is fixed by an assumed volume for each oxide, which the added thickness mostly repeats.", "note": "This is one small glass. Its step scatters from glass to glass by 0.6 to 1.2 V, depending on the layer, so only the mean of many is a prediction. A state's shares are as the DFT code divides it among the atoms, and another division would give other shares.", "zero_of_the_shifts": "The blank only adds HfO₂ to HfO₂, which should shift nothing, yet its vacuum step lies 0.26 ± 0.05 V from that of the stack with no layer, for an unknown cause. So the zero of these shifts is unsure by about that much, and those from the blank were mostly more negative than the measured ones.", "threshold_shift_of_all_cells_V": {"mean": -0.876, "standard_error": 0.071, "cells": 128, "mean_from_the_stack_with_no_layer": -0.611}, "r2SCAN": {"vacuum_step_hafnia_less_silica_eV": -2.219, "slab_gap_eV": 3.234, "highest_filled_state_shares": {"Si": 0.03, "O": 0.71, "Hf": 0.01, "Pb": 0.26}, "lowest_empty_state_shares": {"Si": 0.01, "O": 0.41, "Hf": 0.04, "Pb": 0.54}, "threshold_shift_V": 0.823, "largest_force_left_eV_per_angstrom": 0.346, "dopants": {"Pb": {"effective_coordination_number": 3.1, "oxygen_bond_angstrom": 2.302, "share_of_its_oxygens_on_Si": 0.39, "share_of_its_oxygens_on_Hf": 0.61}}, "Si_O_Si_bridges": 43, "oxygens_on_one_Si": 10, "O_O_bonds": 0}, "structure_from_the_learned_potentials": {"cell_angstrom": [10.5, 10.5, 30.0], "elements": "Si O O Si O O O O O O O O O O Si O O O O Si O Si O Si O O O Si O O Si O Si Si O O O O O Si O O Si Si Si Si Si O O O O O O Si Si O O O Si Si Si Si O O O O O O Si Si O O O O Hf O O Hf Hf O O Hf O O O O O Hf Hf O O Hf Hf O O Hf O O O O O Hf O O O Hf Hf Hf O O Hf O O O Hf O O O O O O O O Hf O Hf Hf Hf Hf O O O O O O O O Hf Hf Hf Hf O O O O O Pb O Pb Pb Pb O O O Pb Pb O Pb O Pb", "tags": "1001111100110100100000001010110110011001000101000001100100111100111110012212212222211111122211212111212122211212122211221122112121112212122211111111111111111111", "positions_angstrom": [[5.466, 5.477, 10.072], [6.033, 1.217, 6.493], [3.886, 8.082, 8.809], [3.285, 4.75, 12.006], [1.054, 1.406, 12.067], [10.186, 0.217, 10.147], [8.658, 4.095, 12.176], [6.904, 4.885, 10.491], [4.447, 2.524, 8.219], [1.002, 2.716, 5.456], [2.853, 3.238, 12.504], [6.953, 2.337, 10.854], [8.086, 0.843, 8.178], [1.491, 7.665, 9.947], [3.244, 1.565, 8.749], [6.092, 9.52, 8.025], [10.309, 6.962, 17.009], [9.304, 9.105, 8.227], [6.905, 5.936, 6.221], [1.547, 9.244, 6.06], [5.449, 5.414, 8.472], [9.769, 4.477, 8.688], [0.288, 3.91, 7.588], [2.596, 6.413, 6.183], [6.259, 0.405, 12.492], [10.462, 9.365, 5.78], [7.742, 10.204, 10.42], [6.982, 0.121, 7.195], [9.408, 9.589, 17.297], [4.261, 4.573, 10.723], [2.14, 1.703, 6.071], [1.965, 5.606, 11.622], [9.355, 8.147, 16.432], [4.805, 9.402, 8.996], [7.857, 9.764, 6.127], [8.943, 3.413, 9.573], [10.189, 6.905, 11.736], [8.753, 5.523, 7.998], [1.642, 5.239, 5.585], [2.59, 1.806, 11.788], [5.622, 3.816, 6.32], [9.032, 7.354, 6.164], [8.516, 5.862, 6.434], [7.411, 0.919, 11.476], [4.952, 2.414, 6.669], [9.696, 10.037, 14.408], [9.152, 8.893, 6.592], [4.192, 6.049, 6.163], [2.104, 0.169, 5.519], [2.278, 7.878, 5.478], [9.487, 4.816, 5.573], [2.776, 1.978, 10.206], [10.158, 9.859, 12.856], [5.515, 5.344, 6.836], [2.284, 7.912, 8.56], [5.056, 9.688, 10.568], [2.138, 6.531, 7.738], [2.01, 1.713, 7.707], [8.874, 10.332, 9.23], [10.222, 0.563, 11.758], [0.824, 6.386, 10.731], [7.907, 3.677, 10.821], [3.814, 0.082, 8.587], [1.738, 9.137, 7.663], [0.218, 5.315, 9.7], [8.838, 1.319, 12.155], [5.359, 6.925, 10.758], [3.624, 0.678, 12.329], [4.854, 10.113, 12.111], [0.465, 4.179, 5.998], [3.65, 2.209, 5.721], [4.692, 8.876, 13.116], [7.326, 10.124, 24.478], [2.078, 3.113, 24.495], [7.345, 8.477, 20.403], [2.079, 10.118, 24.483], [4.522, 6.61, 24.544], [2.397, 8.408, 20.361], [5.951, 3.114, 23.004], [9.766, 3.117, 24.541], [7.326, 3.121, 24.471], [0.706, 10.119, 23.011], [9.768, 6.62, 24.535], [8.856, 1.192, 18.672], [9.039, 5.128, 19.17], [9.067, 7.981, 19.53], [3.626, 1.523, 19.013], [8.919, 1.198, 16.573], [7.446, 4.683, 20.375], [2.078, 6.62, 24.494], [4.522, 3.108, 24.539], [0.708, 3.12, 23.02], [2.298, 4.991, 20.454], [8.796, 3.019, 20.517], [10.091, 4.868, 22.726], [4.887, 10.242, 18.981], [2.115, 8.366, 22.531], [6.129, 10.19, 20.855], [0.932, 10.077, 20.884], [10.377, 0.779, 15.216], [7.363, 8.368, 22.526], [10.416, 6.589, 18.972], [10.089, 8.37, 22.72], [0.904, 6.643, 20.842], [2.118, 4.871, 22.538], [8.621, 8.369, 24.108], [3.37, 1.361, 24.116], [7.515, 1.367, 20.365], [3.436, 6.694, 20.341], [7.364, 4.876, 22.522], [2.211, 1.226, 20.403], [4.521, 10.111, 24.542], [9.713, 3.072, 17.127], [9.768, 10.119, 24.534], [8.618, 1.368, 24.105], [7.361, 1.369, 22.52], [6.218, 1.363, 18.827], [6.203, 3.084, 20.86], [10.09, 1.372, 22.721], [4.835, 1.362, 22.72], [8.133, 10.314, 14.932], [6.613, 4.325, 18.556], [4.84, 4.865, 22.729], [3.37, 8.36, 24.117], [3.478, 10.095, 20.611], [5.009, 3.021, 18.614], [8.618, 4.868, 24.109], [10.048, 9.989, 19.266], [5.952, 10.114, 23.009], [1.209, 3.104, 20.817], [3.583, 8.658, 18.561], [8.646, 10.164, 20.677], [2.114, 1.373, 22.532], [4.838, 8.362, 22.726], [4.52, 3.445, 16.719], [7.328, 6.62, 24.488], [6.259, 8.696, 18.762], [0.709, 6.619, 23.017], [5.957, 6.615, 23.014], [3.373, 4.862, 24.122], [10.244, 3.104, 19.089], [6.608, 6.559, 20.765], [3.85, 4.166, 19.67], [7.292, 2.251, 16.136], [3.489, 6.735, 16.47], [0.797, 1.264, 18.964], [2.999, 4.868, 15.501], [4.921, 10.471, 16.868], [7.907, 4.444, 16.66], [4.878, 6.69, 18.454], [5.226, 1.697, 15.395], [10.076, 8.556, 15.01], [1.072, 4.809, 18.835], [1.035, 8.47, 18.835], [9.394, 5.753, 13.305], [2.421, 8.672, 16.647], [7.868, 7.574, 16.287], [6.282, 8.97, 15.53], [4.014, 5.438, 13.306], [5.751, 6.93, 12.842]]}, "structure_after_r2SCAN": {"cell_angstrom": [10.5, 10.5, 30.0], "elements": "Si O O Si O O O O O O O O O O Si O O O O Si O Si O Si O O O Si O O Si O Si Si O O O O O Si O O Si Si Si Si Si O O O O O O Si Si O O O Si Si Si Si O O O O O O Si Si O O O O Hf O O Hf Hf O O Hf O O O O O Hf Hf O O Hf Hf O O Hf O O O O O Hf O O O Hf Hf Hf O O Hf O O O Hf O O O O O O O O Hf O Hf Hf Hf Hf O O O O O O O O Hf Hf Hf Hf O O O O O Pb O Pb Pb Pb O O O Pb Pb O Pb O Pb", "tags": "1001111100110100100000001010110110011001000101000001100100111100111110012212212222211111122211212111212122211212122211221122112121112212122211111111111111111111", "positions_angstrom": [[5.523, 5.419, 10.069], [6.033, 1.217, 6.493], [3.886, 8.082, 8.809], [3.366, 4.708, 12.015], [1.072, 1.514, 12.017], [10.222, 0.306, 10.055], [8.725, 3.911, 12.206], [6.878, 4.66, 10.51], [4.447, 2.524, 8.219], [1.002, 2.716, 5.456], [2.952, 3.201, 12.527], [7.15, 2.129, 10.938], [8.086, 0.843, 8.178], [1.508, 7.651, 9.966], [3.244, 1.565, 8.749], [6.092, 9.52, 8.025], [12.142, 6.501, 16.614], [9.304, 9.105, 8.227], [6.905, 5.936, 6.221], [1.547, 9.244, 6.06], [5.449, 5.414, 8.472], [9.769, 4.477, 8.688], [0.288, 3.91, 7.588], [2.596, 6.413, 6.183], [6.347, 0.182, 12.506], [10.462, 9.365, 5.78], [7.828, 10.049, 10.394], [6.982, 0.121, 7.195], [11.202, 9.046, 16.987], [4.252, 4.579, 10.675], [2.14, 1.703, 6.071], [1.979, 5.51, 11.65], [11.072, 7.633, 16.101], [4.805, 9.402, 8.996], [7.857, 9.764, 6.127], [8.984, 3.382, 9.568], [10.248, 6.715, 11.831], [8.753, 5.523, 7.998], [1.642, 5.239, 5.585], [2.661, 1.778, 11.803], [5.622, 3.816, 6.32], [9.032, 7.354, 6.164], [8.516, 5.862, 6.434], [7.537, 0.684, 11.527], [4.952, 2.414, 6.669], [10.903, 9.558, 14.119], [9.152, 8.893, 6.592], [4.192, 6.049, 6.163], [2.104, 0.169, 5.519], [2.278, 7.878, 5.478], [9.487, 4.816, 5.573], [2.827, 1.962, 10.222], [10.799, 9.61, 12.499], [5.515, 5.344, 6.836], [2.284, 7.912, 8.56], [5.076, 9.658, 10.565], [2.138, 6.531, 7.738], [2.01, 1.713, 7.707], [8.902, 10.336, 9.197], [10.401, 0.456, 11.674], [0.86, 6.363, 10.728], [7.971, 3.544, 10.844], [3.814, 0.082, 8.587], [1.738, 9.137, 7.663], [0.251, 5.291, 9.695], [8.96, 0.892, 12.307], [5.533, 6.868, 10.745], [3.677, 0.626, 12.331], [4.866, 10.004, 12.127], [0.465, 4.179, 5.998], [3.65, 2.209, 5.721], [4.661, 8.752, 13.09], [9.164, 9.559, 24.151], [3.916, 2.548, 24.168], [9.134, 7.907, 20.048], [3.916, 9.552, 24.156], [6.36, 6.045, 24.217], [4.206, 7.862, 20.015], [7.789, 2.548, 22.677], [11.604, 2.552, 24.214], [9.164, 2.555, 24.144], [2.544, 9.553, 22.685], [11.605, 6.055, 24.208], [10.658, 0.655, 18.406], [10.832, 4.589, 18.828], [10.859, 7.398, 19.189], [5.424, 0.963, 18.72], [10.487, 0.734, 16.336], [9.24, 4.141, 20.051], [3.916, 6.055, 24.167], [6.36, 2.543, 24.212], [2.546, 2.554, 22.694], [4.074, 4.421, 20.123], [10.596, 2.483, 20.193], [11.929, 4.303, 22.399], [6.678, 9.71, 18.668], [3.952, 7.8, 22.205], [7.936, 9.623, 20.532], [2.74, 9.51, 20.554], [11.692, 0.308, 14.801], [9.2, 7.802, 22.2], [12.222, 6.046, 18.602], [11.927, 7.804, 22.393], [2.694, 6.081, 20.488], [3.955, 4.305, 22.212], [10.458, 7.803, 23.782], [5.208, 0.795, 23.79], [9.315, 0.814, 20.061], [5.216, 6.125, 19.958], [9.202, 4.31, 22.196], [4.01, 0.667, 20.081], [6.359, 9.545, 24.215], [11.457, 2.531, 16.831], [11.605, 9.553, 24.208], [10.455, 0.803, 23.779], [9.199, 0.804, 22.193], [8.027, 0.842, 18.527], [8.033, 2.528, 20.562], [11.928, 0.806, 22.395], [6.672, 0.796, 22.393], [9.452, 9.769, 14.936], [8.334, 3.843, 18.28], [6.678, 4.299, 22.402], [5.208, 7.795, 23.79], [5.281, 9.538, 20.318], [6.771, 2.484, 18.301], [10.456, 4.303, 23.782], [11.844, 9.438, 18.94], [7.79, 9.549, 22.682], [2.993, 2.547, 20.497], [5.361, 8.148, 18.218], [10.444, 9.581, 20.345], [3.952, 0.808, 22.205], [6.676, 7.797, 22.399], [6.108, 2.952, 16.508], [9.166, 6.054, 24.161], [8.062, 8.168, 18.395], [2.546, 6.054, 22.69], [7.795, 6.049, 22.687], [5.211, 4.296, 23.795], [12.036, 2.537, 18.771], [8.398, 6.01, 20.455], [5.647, 3.562, 19.467], [8.957, 1.901, 15.933], [4.882, 6.076, 16.366], [2.602, 0.705, 18.641], [4.159, 4.221, 15.542], [6.752, 10.006, 16.596], [9.688, 4.054, 16.437], [6.557, 6.11, 18.059], [6.938, 1.253, 15.122], [11.5, 8.106, 14.585], [2.876, 4.243, 18.465], [2.823, 7.917, 18.504], [10.322, 5.05, 13.145], [3.999, 8.098, 16.314], [9.615, 6.971, 16.123], [7.858, 8.273, 15.538], [4.154, 5.361, 13.28], [5.867, 6.897, 12.845]]}, "run_times": ["melt and quench of 2 cells with the learned potential PET-MAD, 64 runs (160 atoms): 1,930 to 5,071 s each on 4 vCPUs (AMD EPYC, Intel Xeon).", "r²SCAN relaxation, 128 runs (160 atoms): 90 to 915 s each on 16 vCPUs (AMD EPYC, Intel Xeon).", "HSE06 single point, 4 runs (160 atoms): 415 to 471 s each on 16 vCPUs (AMD EPYC)."]}